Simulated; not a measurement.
{"formula": "Ag3ZrF7", "space_group": "Cm", "property": "Seebeck coefficient against doping and temperature", "of": {"carriers": "electrons"}, "method": {"name": "Boltzmann equation at a constant relaxation time, on HSE06's bands with spin–orbit coupling, as our own script fitted them to its levels and r²SCAN's", "program": "The DFT code and BoltzTraP2 26.3.1", "known_error": "In our only tests with gaps over 1 eV in r²SCAN, on three oxides and TiCoSb, whose gaps reach 2.2 eV, it fell short of all 14 measured coefficients, typically by a third."}, "notes": ["BoltzTraP2 interpolated the bands from 146 k-points that symmetry leaves distinct, and misses further points near the edges by about 1 meV.", "Each mass is that of one parabolic band with as many electrons and the same conductivity or Seebeck coefficient.", "The values without an axis are for grains of all orientations side by side. In so low a symmetry the axes are the conductivity's principal ones, which are found anew at each doping and temperature.", "While one sign of carrier conducts, the coefficient depends on how the relaxation time changes with energy, and not on its length. The second set of values has scattering in proportion to the density of states, which in doped crystals missed measurements by more, nearly always falling short, and sometimes had the wrong sign.", "The highest power factor is sought among the dopings of 10¹⁷ to 10²¹ per cm³ that give the coefficient the carriers' own sign, and leave the Fermi level within 0.5 eV of the gap.", "Doping only moves the Fermi level in the static crystal's bands, which is crude at 10²¹ per cm³. Phonon drag and polarons are left out, and whether the crystal can be so doped or so heated isn't calculated.", "The remaining notes are on the crystal's structure and ground state.", "r²SCAN puts Cu's and Ag's filled d levels too high, so such a compound's gap is typically 1 to 2 eV too narrow, and can close."], "values": {"net_doping_per_cm3": [1e+18, 1e+19, 1e+20, 1e+21], "seebeck_coefficient_microvolt_per_K": {"300 K": [-447, -253, -92, -22], "600 K": [-538, -341, -158, -44], "900 K": [-591, -394, -204, -64]}, "seebeck_coefficient_with_scattering_by_density_of_states_microvolt_per_K": {"300 K": [-397, -207, -62, -9], "600 K": [-488, -292, -117, -18], "900 K": [-540, -343, -157, -27]}, "seebeck_coefficient_by_axis_microvolt_per_K": {"best conducting": {"300 K": [-446, -253, -92, -22], "600 K": [-537, -340, -158, -44], "900 K": [-591, -393, -204, -65]}, "second": {"300 K": [-448, -254, -93, -23], "600 K": [-539, -342, -160, -46], "900 K": [-594, -396, -207, -68]}, "third": {"300 K": [-446, -253, -92, -20], "600 K": [-536, -340, -157, -40], "900 K": [-589, -392, -202, -57]}}, "conductivity_over_relaxation_time_1e18_per_ohm_m_s": {"300 K": [0.04, 0.4, 3.9, 32], "600 K": [0.039, 0.39, 3.8, 32], "900 K": [0.037, 0.37, 3.7, 31]}, "conductivity_over_relaxation_time_by_axis_1e18_per_ohm_m_s": {"best conducting": {"300 K": [0.047, 0.47, 4.6, 38], "600 K": [0.046, 0.46, 4.4, 37], "900 K": [0.044, 0.44, 4.3, 37]}, "second": {"300 K": [0.039, 0.39, 3.8, 33], "600 K": [0.038, 0.38, 3.7, 33], "900 K": [0.037, 0.37, 3.6, 32]}, "third": {"300 K": [0.034, 0.34, 3.3, 26], "600 K": [0.033, 0.33, 3.2, 25], "900 K": [0.031, 0.31, 3.1, 25]}}, "fermi_level_above_the_conduction_band_bottom_eV": {"300 K": [-0.07, 0.0, 0.1, 0.47], "600 K": [-0.19, -0.07, 0.08, 0.46], "900 K": [-0.34, -0.16, 0.05, 0.45]}, "conductivity_mass_in_electron_masses": {"300 K": [0.7, 0.71, 0.73, 0.88], "600 K": [0.73, 0.73, 0.75, 0.89], "900 K": [0.75, 0.76, 0.77, 0.91]}, "seebeck_mass_in_electron_masses": {"300 K": [0.7, 0.7, 0.7, 0.73], "600 K": [0.7, 0.7, 0.71, 0.73], "900 K": [0.71, 0.71, 0.72, 0.73]}, "highest_power_factor_over_relaxation_time_1e10_W_per_m_K2_s": {"300 K": 3.5, "600 K": 9.6, "900 K": 17}, "doping_at_that_power_factor_per_cm3": {"300 K": 5e+19, "600 K": 1e+20, "900 K": 3e+20}, "seebeck_coefficient_at_that_power_factor_microvolt_per_K": {"300 K": -130, "600 K": -135, "900 K": -138}, "gap_of_these_bands_eV": 3.45}, "structure": {"cell": {"a": 7.73, "b": 7.612, "c": 6.272, "beta": 119.99}, "sites": [["Ag", "2a", 0, 0, 0], ["Ag", "4b", 0.0103, 0.214, 0.6062], ["Zr", "2a", 0.5563, 0, 0.1073], ["F", "2a", 0.3392, 0, 0.2043], ["F", "2a", 0.6304, 0, 0.8292], ["F", "2a", 0.8697, 0, 0.2804], ["F", "4b", 0.1453, 0.2884, 0.338], ["F", "4b", 0.3651, 0.1892, 0.8626]], "relaxed_in": "r²SCAN", "starting_structure": "a calculated one from the Alexandria database"}, "ground_state": {"method": "r²SCAN", "program": "dft", "energy_above_hull_meV_per_atom": 15, "magnetic_order": "none"}, "notes_on_the_results": {"notes": ["The bands are r²SCAN's, corrected by a fit to HSE06's own levels at 40 k-points. Near the edges the fit misses a point that is left out of it by about 6 meV, on average.", "The bands have a gap of 3.45 eV, against a gap of 2.01 eV in r²SCAN with spin–orbit coupling.", "Within 0.3 eV of their bottom, the conduction bands have minima at Γ (one valley)."]}, "run_times": {"this_property": ["r²SCAN+SOC single point with band energies, 5 runs (11 atoms, 60 k-points): from 9 s (bands at 25 k-points) to 20 s (bands at 74 k-points) on 16 vCPUs (AMD EPYC), summing to 70 s.", "Gaussian-process model of a hybrid's correction to the bands, 3 runs: 1 to 2 s each on 4 vCPUs (AMD EPYC), summing to 4 s.", "HSE06+SOC single point with band energies, 2 runs (11 atoms, 3×3×3 k-mesh, light settings): 71 s (bands at 18 k-points) and 92 s (bands at 12 k-points) on 16 vCPUs (AMD EPYC).", "BoltzTraP2, band interpolation and Boltzmann transport (11 atoms, 24 bands, 146 irreducible k-points): 11 s on 4 vCPUs (AMD EPYC).", "BoltzTraP2, band interpolation and search for valleys (11 atoms, 24 bands, 146 irreducible k-points): 3 s on 4 vCPUs (AMD EPYC).", "Together these used 63 vCPU-minutes."]}}